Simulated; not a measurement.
{"formula": "VMn6Al5", "space_group": "Immm", "property": "orbital make-up of the electronic states", "method": {"name": "r²SCAN, with Löwdin's projections of the states", "program": "our DFT code", "known_error": "In our tests on 61 crystals, our DFT code and VASP agreed within 0.05 eV on a centre and 1 point on a share nine times in ten, but another choice of orbitals often changes a share by 10 to 60% of itself, and typically moves a centre by 0.1 eV, or by 0.3 for an early metal's d and 0.7 for a metal's p."}, "notes": ["Our DFT code projects the states on free atoms' orbitals, made orthogonal by Löwdin's method, and our own script averages over energy, so counts and shares are approximate.", "A shell's centre is the mean energy of the middle 80% of its filled states, over all its element's atoms, and its marks are the means around their 10% and 90% points. Its count includes its share of the bonds, so a formally empty shell has one too.", "Energies are from the Fermi level, and states are counted down to −12 eV, or −17 for V 3d and Al 3p. A shell may have gaps between its marks, so its centre is a mean and needn't be a level. Weight in a distant band can pull a mark far out, and the centre too.", "Densities of states are of both spins, and are converged to about 5%, except beside narrow peaks and in dips. Those at the Fermi level are averaged over about 0.1 eV, so beside a steep edge they take in its tail.", "The rest of the states lies in shells that aren't named, such as most elements' outer s, or in no orbital, as between the atoms. Most metals' empty p shells aren't projected on, so their neighbours' counts and shares take in part of that weight.", "The remaining notes are on the crystal's structure and ground state.", "r²SCAN can give a metal moments that are too large, or that the real one lacks, and can choose the wrong order.", "r²SCAN's large moments on Mn made several metals' volumes over 5% too large in our tests."], "structure": {"cell": {"a": 4.292, "b": 6.058, "c": 12.889}, "sites": [["V", "2a", 0, 0, 0], ["Mn", "4h", 0, 0.2524, 0.5], ["Mn", "8l", 0, 0.2492, 0.1669], ["Al", "2d", 0.5, 0, 0.5], ["Al", "4i", 0, 0, 0.3337], ["Al", "4j", 0.5, 0, 0.1647]], "relaxed_in": "r²SCAN", "starting_structure": "a calculated one from the Alexandria database"}, "values": {"filled_shells": {"V 3d": {"electrons_per_atom": 3.9, "centre_eV": -2.31, "lower_mark_eV": -4.1, "upper_mark_eV": -1.0}, "Mn 3d": {"electrons_per_atom": 5.8, "centre_eV": -2.93, "lower_mark_eV": -4.6, "upper_mark_eV": -1.0}, "Al 3p": {"electrons_per_atom": 2.6, "centre_eV": -3.86, "lower_mark_eV": -7.4, "upper_mark_eV": -1.1}}, "states_at_the_fermi_level_per_eV_per_atom": 0.55, "mean_states_per_eV_per_atom_in_ranges_from_the_fermi_level": {"−1.5 to 0 eV": 0.49, "−0.3 to 0 eV": 0.5, "0 to 0.3 eV": 0.57, "0 to 1.5 eV": 0.89}, "shares_at_the_fermi_level_percent": {"Mn 3d": 64, "Al 3p": 14, "V 3d": 7, "the rest": 15}, "states_at_the_fermi_level_per_eV_per_atom_of_its_element": {"V 3d": 0.46, "Mn 3d": 0.7, "Al 3p": 0.19}}, "ground_state": {"method": "r²SCAN", "program": "our DFT code", "energy_above_hull_meV_per_atom": 42, "magnetic_order": "ferrimagnetic"}, "notes_on_the_results": {"notes": ["Within 1.5 eV of the Fermi level the density of states, per eV and atom and averaged over about 0.1 eV, is highest (1.24) at +1.45 eV. Within 1.5 eV of the Fermi level it is lowest (0.41) at −0.65 eV."]}, "run_times": {"this_property": ["Our DFT code, r²SCAN single point with density of states (12 atoms, 9×9×9 k-mesh, 16×16×16 k-mesh for the density of states, spin-polarised): 90 s on 16 vCPUs (AMD EPYC)."]}}